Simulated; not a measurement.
{"formula": "PdPt2Cu", "space_group": "P4/mmm", "property": "relaxed structure and formation energy", "method": {"name": "r²SCAN", "program": "dft", "known_error": "On alloys and other crystals with few anions or none in our tests, it missed measured formation enthalpies by 0.05 eV per atom and volumes by 1.5% on average. Its competing phases and elements may have used any of our builds. Put on one zero, their energies agreed within 0.13 meV per atom in nine of ten, but about one magnetic run in fifty ended in another state."}, "notes": ["A learned potential took the relaxation's first steps, and DFT finished it. No distortion of lower symmetry was looked for, except any that an order of spins or orbitals brings, so the crystal may be unstable against one.", "The values with spin–orbit coupling rest on a further run, with no atom moved and the spins started along c. All the others leave it out.", "The hull is built from a list of measured and predicted phases of these elements, in the same method. Most of those were relaxed by a learned potential and then loosely by DFT, which in a few left the potential's cell as it was.", "In our tests the cohesive energies of 22 transition metals missed by 0.4 eV per atom on average, and a compound carries its elements' errors in proportion.", "The states at the Fermi level are averaged over about 0.1 eV.", "The formation energy is relative to fcc Pd (ferromagnetic in r²SCAN, unlike the real metal; the moments lower that metal by about 10 meV per Pd atom), fcc Pt and fcc Cu."], "caution": "Some of these results are doubtful; see the notes after them.", "values": {"formation_energy_eV_per_atom": -0.093, "energy_above_hull_meV_per_atom": 28, "cohesive_energy_eV_per_atom": 4.93, "band_gap_eV": 0.0, "states_at_fermi_level_per_eV_per_atom": 1.39, "unenhanced_sommerfeld_coefficient_mJ_per_K2_per_mol_of_atoms": 3.29, "density_g_per_cm3": 16.29, "volume_Å3_per_atom": 14.28, "magnetic_order": "ferromagnetic", "kind_of_order_is_decided_in_this_method": false, "net_moment_μB_per_formula_unit": 0.47, "formation_energy_with_spin_orbit_eV_per_atom": -0.09, "band_gap_with_spin_orbit_eV": 0.0, "dimensions_of_bonding": 3, "is_polar": false, "nearest_neighbours_Å": {"Pt–Cu": 2.64, "Pd–Pd": 2.74}, "neighbours": {"Pd": "4 Pd at 2.74 Å and 8 Pt at 2.79 Å [cuboctahedron]", "Pt": "4 Cu at 2.64 Å, 4 Pt at 2.74 Å and 4 Pd at 2.79 Å [cuboctahedron]", "Cu": "8 Pt at 2.64 Å and 4 Cu at 2.74 Å [cuboctahedron]"}, "shortest_distances_of_other_pairs_Å": {"Pd–Cu": 3.8}, "lowest_mixture_of_other_formulas": [{"formula": "Pt3Cu", "space_group": "Cmmm", "share_of_atoms": 0.5, "formation_energy_eV_per_atom": -0.141, "structure_is_from": "Alexandria"}, {"formula": "Pd2PtCu", "space_group": "Cmmm", "share_of_atoms": 0.5, "formation_energy_eV_per_atom": -0.102, "structure_is_from": "Alexandria"}], "energy_above_that_mixture_meV_per_atom": 28}, "structure": {"cell": {"a": 2.742, "c": 7.598}, "sites": [["Pd", "1a", 0, 0, 0], ["Pt", "2h", 0.5, 0.5, 0.2642], ["Cu", "1b", 0, 0, 0.5]], "relaxed_in": "r²SCAN", "before_relaxation": {"source": "a calculated one, made by putting other elements into a structure from the Materials Project or the Crystallography Open Database and relaxing it with the learned potential PET-OMat", "space_group": "P4/mmm", "cell": {"a": 2.752, "c": 7.714}, "sites": [["Pd", "1a", 0, 0, 0], ["Pt", "2h", 0.5, 0.5, 0.2626], ["Cu", "1b", 0, 0, 0.5]]}}, "notes_on_the_results": {"notes": ["Another structure of this formula, one built by analogy with a form of LiPdPt₂, in space group Imma, lies 28 meV per atom below the crystal. That structure has a formation energy of −0.122 eV per atom and 14.4 Å³ per atom, and is listed with 8 atoms in its primitive cell. On its own mesh of k-points, that structure's gap is zero in r²SCAN.", "The magnetic order is undecided, since the lowest states are too close to rank with confidence. DFT often gives a metal weak moments that the real one lacks, so this one's may not be real.", "Its states at the Fermi level have no value with spin–orbit coupling, since the ground state and the further runs with it and without it don't all have the same net moment, which may or may not be the coupling's doing.", "The moments vanish in a run with spin–orbit coupling, so the magnetic order that is given may exist only without it."]}, "run_times": {"relaxation_and_ground_state": ["The learned potential PET-MAD, first guess at the structure, which DFT may not use (4 atoms): 12 s on 4 vCPUs (AMD EPYC).", "r²SCAN single point, 25 runs: from 5 s (4 atoms, 144 k-points, spin-polarised) to 29 s (8 atoms, 400 k-points, spin-polarised, light settings) on 4 vCPUs (AMD EPYC), summing to 6.0 min.", "r²SCAN relaxation (4 atoms, 726 k-points, 6 steps): 15 s on 4 vCPUs (AMD EPYC).", "r²SCAN relaxation, 4 runs (4 atoms, 3,468 k-points): from 12 s (5 steps) to 20 s (spin-polarised, 5 steps) on 16 vCPUs (AMD EPYC), summing to 57 s.", "r²SCAN single point with band energies (4 atoms, 3,468 k-points, bands at 333 k-points, spin-polarised): 17 s on 16 vCPUs (AMD EPYC).", "r²SCAN single point with density of states (4 atoms, 3,200 k-points, spin-polarised): 14 s on 16 vCPUs (AMD EPYC).", "r²SCAN+SOC single point with density of states, 2 runs (4 atoms, 3,200 k-points): 29 to 39 s each on 16 vCPUs (AMD EPYC).", "r²SCAN+SOC single point with density of states (4 atoms, 3,200 k-points): 4.7 min on 16 vCPUs (AMD EPYC).", "Together these used 2.4 vCPU-hours."]}}